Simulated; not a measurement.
{"formula": "BaNb2O6", "space_group": "Pmma", "property": "electronic permittivity and Born charges", "method": {"name": "HSE06 perturbation theory, with the ions held, on the structure from r²SCAN", "program": "dft", "known_error": "In our tests of HSE06 on 19 crystals without moments, the electronic permittivity was typically 2% from the measured one, and at worst 35% too low."}, "notes": ["The indices and the reflectance, at normal incidence, hold well below the gap and above the vibrations, and the polarisability is by Clausius and Mossotti's relation. A single permittivity is a mean over directions, and the single index and the reflectance follow from the mean electronic permittivity. The principal indices are listed lowest first, and the birefringence is their spread.", "Tensors have x along a and y in the plane of a and b, and a Born tensor is that of the atom at its site's listed position, with a row for each direction of the field. An element's sites are numbered in the structure's order.", "The remaining notes are on the crystal's structure and ground state.", "A real form can lie above another if it is made at high pressure or temperature. DFT can also misrank two forms, as r²SCAN puts rutile above anatase, and hcp Co above bcc.", "The gap in r²SCAN is typically 20 to 30% too narrow, by our tests."], "caution": "Some of these results are doubtful; see the notes after them.", "structure": {"cell": {"a": 10.506, "b": 3.924, "c": 6.161}, "sites": [["Ba", "2e", 0.25, 0, 0.1828], ["Nb", "4j", 0.0775, 0.5, 0.7147], ["O", "2b", 0, 0.5, 0], ["O", "2f", 0.25, 0.5, 0.844], ["O", "4i", 0.0849, 0, 0.7205], ["O", "4j", 0.1076, 0.5, 0.3968]], "relaxed_in": "r²SCAN", "starting_structure": "a calculated one from the Materials Project"}, "values": {"electronic_permittivity": 4.84, "refractive_index": 2.2, "principal_refractive_indices": [2.065, 2.196, 2.333], "birefringence": 0.268, "reflectance_below_the_gap": 0.141, "electronic_polarisability_Å3_per_formula_unit": 17.0, "electronic_permittivity_tensor": [[4.26, 0, 0], [0, 5.44, 0], [0, 0, 4.82]], "born_charges_e": [{"site": "Ba", "mean": 2.88, "tensor": [[2.86, 0, 0], [0, 2.79, 0], [0, 0, 2.97]]}, {"site": "Nb", "mean": 8.02, "tensor": [[6.45, 0, 0.7], [0, 9.6, 0], [0.21, 0, 8.01]]}, {"site": "O1", "mean": -3.34, "tensor": [[-2.21, 0, 1.85], [0, -1.6, 0], [2.25, 0, -6.2]]}, {"site": "O2", "mean": -3.16, "tensor": [[-5.48, 0, 0], [0, -1.9, 0], [0, 0, -2.11]]}, {"site": "O3", "mean": -3.4, "tensor": [[-1.33, 0, -0.15], [0, -7.46, 0], [-0.05, 0, -1.41]]}, {"site": "O4", "mean": -2.81, "tensor": [[-2.7, 0, -0.23], [0, -1.79, 0], [-0.59, 0, -3.94]]}]}, "ground_state": {"method": "r²SCAN", "program": "dft", "energy_above_hull_meV_per_atom": 36, "magnetic_order": "none"}, "notes_on_the_results": {"notes": ["The field's k-mesh was a little too coarse. So the response is corrected by two thirds of the change that r²SCAN shows from that mesh to a converged one, since HSE06's electronic permittivity changed by about that share in our tests. Uncorrected, its mean is 4.81.", "The structure's stability wasn't tested in HSE06. In r²SCAN a vibration at Γ is imaginary, at 207i cm⁻¹.", "The remaining notes are on the crystal's structure and ground state.", "The crystal lies 36 meV per atom above another structure of this formula, a measured one (COD 1534920) in space group P2_1/c."]}, "run_times": {"this_property": ["HSE06 single point (18 atoms, 24 k-points): 27 s on 16 vCPUs (AMD EPYC).", "HSE06 DFPT permittivity and Born charges with their ground state (18 atoms, 24 k-points): 7.6 min on 16 vCPUs (AMD EPYC).", "r²SCAN DFPT permittivity and Born charges with their ground state, 2 runs (18 atoms): 56 s (24 k-points) and 2.2 min (60 k-points, 240-point k-mesh for the field's response in a reduced basis) on 16 vCPUs.", "Together these used 3.0 vCPU-hours."]}}